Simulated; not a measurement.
{"formula": "Be", "space_group": "P6_3/mmc", "property": "the elastic constants, and the bulk, shear and Young's moduli", "method": {"name": "small strains, starting from the crystal as relaxed in PBEsol", "program": "our DFT code", "run_in": "PBEsol", "as_run": ["Our DFT code strained the relaxed crystal, in PBEsol."], "in_general": "The cell is strained slightly along each independent direction, its atoms are relaxed, and the elastic constants are read from the stresses, in the ground state's own method and magnetic order. The moduli are Hill's means for a dense polycrystal at 0 K. They say how a perfect crystal gives at first, and nothing of when it yields or breaks. Our DFT code, VASP or ABINIT gives the forces and stresses, and our own scripts fit the constants to them. Outside our DFT code they also relax the atoms, and they correct VASP's stress for its cutoff."}, "notes": ["Our DFT code strained the relaxed crystal, in PBEsol."], "structure": {"cell": {"a": 2.254, "c": 3.56}, "sites": [["Be", "2c", "1/3", "2/3", 0.25]], "relaxed_in": "PBEsol", "starting_structure": "a measured one from the Crystallography Open Database"}, "values": {"bulk_modulus_in_GPa": 125, "shear_modulus_in_GPa": 160, "Young's_modulus_in_GPa": 337}, "notes_on_the_results": {"notes": ["Elastic constants in GPa (atoms relaxed under strains of about 2%, x along a and y in the plane of a and b): C₁₁ = 320, C₁₂ = 29.1, C₁₃ = 9.6, C₃₃ = 387, C₄₄ = 167.", "A polycrystal, by Hill's mean: bulk modulus 125 GPa, shear modulus 160 GPa, Young's modulus 337 GPa, Poisson's ratio 0.05."]}, "run_times": {"this_calculation": ["Our DFT code, PBEsol relaxation in a fixed cell for the elastic constants, 2 runs (2 atoms, 29,808 k-points, 1 step): 4 s each on 4 vCPUs (AMD EPYC).", "Our DFT code, PBEsol relaxation in a fixed cell for the elastic constants, 2 runs (2 atoms, 29,808 k-points, 3 steps): 8 to 15 s each on 16 vCPUs (AMD EPYC).", "Together these used 6.7 vCPU-minutes."]}}